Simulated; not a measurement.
{"formula": "Sr(NH2)2", "space_group": "P2_1/c", "property": "phonon spectrum", "method": {"name": "harmonic phonons by finite displacements in r²SCAN", "program": "The DFT code for the forces and phonopy 4.13 for the interpolation, with our own scripts for the force constants and sums", "known_error": "In our tests of r²SCAN on insulators without moments, the highest optical frequency at Γ, without any longitudinal shift, was typically 1.3% from the measured one (91 crystals) and the entropy at 298 K 1.2% (62), with nine in ten within about 6 and 4%, but one soft polar mode was 30% too low."}, "notes": ["The force constants are from frozen waves at 8 distinct wavevectors, on a superlattice that is at least 13 Å across.", "The LO–TO splitting is from Born charges and ε∞ found by perturbation theory with r²SCAN.", "The sums over the modes are given whether or not the crystal survives to each temperature, and leave out anharmonicity and thermal expansion.", "An instability between the calculated wavevectors could be missed, as could a weak one to a uniform strain.", "The Debye temperature is that of a Debye spectrum with the same mean frequency, and can lie far from the usual one, which rests on the sound waves.", "The dispersion's lines are in the reciprocal axes of the conventional cell, and run from Γ up to the wave that doubles the primitive cell. A point with * is interpolated, which is least sure for the lowest branches, and can make a real mode imaginary. At ζ = 0 the longitudinal modes have their shift for that direction.", "Wavevectors q are in the reciprocal axes of the conventional cell.", "The remaining notes are on the crystal's structure and ground state.", "The gap in r²SCAN is typically 20 to 30% too narrow, by our tests."], "caution": "Some of these results are doubtful; see the notes after them.", "values": {"has_imaginary_modes": null, "highest_frequency_cm-1": 3463, "optical_frequencies_at_gamma_cm-1": [38, 78, 84, 86, 88, 90, 90, 96, 114, 120, 127, 132, 135, 140, 141, 145, 157, 230, 234, 242, 244, 246, 250, 252, 258, 260, 260, 264, 265, 273, 276, 278, 280, 283, 284, 295, 296, 332, 332, 347, 351, 439, 448, 486, 491, 494, 517, 552, 574, 577, 589, 601, 624, 626, 632, 641, 690, 1495, 1505, 1510, 1515, 1519, 1528, 1533, 1556, 3375, 3376, 3376, 3376, 3377, 3377, 3377, 3377, 3457, 3457, 3458, 3460, 3461, 3462, 3463, 3463], "frequencies_at_zone_boundary_cm-1": {"q = (0, 1/2, 1/2)": [22, 22, 64, 64, 78, 78, 92, 92, 98, 98, 106, 106, 115, 115, 116, 116, 147, 147, 148, 148, 225, 225, 247, 247, 249, 249, 251, 251, 261, 261, 263, 263, 269, 269, 288, 288, 290, 290, 324, 324, 325, 325, 364, 364, 472, 472, 476, 476, 500, 500, 565, 565, 575, 575, 624, 624, 635, 635, 641, 641, 1506, 1506, 1518, 1518, 1528, 1528, 1530, 1530, 3376, 3376, 3376, 3376, 3376, 3376, 3378, 3378, 3458, 3458, 3460, 3460, 3460, 3460, 3463, 3463], "q = (1/2, 1/2, 0)": [22, 22, 64, 64, 85, 85, 90, 90, 97, 97, 98, 98, 114, 114, 121, 121, 137, 137, 149, 149, 224, 224, 245, 245, 248, 248, 254, 254, 259, 259, 262, 262, 265, 265, 280, 280, 309, 309, 319, 319, 324, 324, 372, 372, 470, 470, 485, 485, 491, 491, 568, 568, 578, 578, 618, 618, 633, 633, 647, 647, 1504, 1504, 1512, 1512, 1525, 1525, 1538, 1538, 3375, 3375, 3376, 3376, 3377, 3377, 3377, 3377, 3457, 3457, 3459, 3459, 3462, 3462, 3463, 3463], "q = (1/2, 0, 1/2)": [25, 25, 64, 64, 79, 79, 86, 86, 91, 91, 104, 104, 122, 122, 130, 130, 143, 143, 145, 145, 227, 227, 247, 247, 251, 251, 256, 256, 258, 258, 261, 261, 276, 276, 280, 280, 292, 292, 318, 318, 332, 332, 351, 351, 447, 447, 485, 485, 507, 507, 569, 569, 588, 588, 611, 611, 630, 630, 655, 655, 1506, 1506, 1511, 1511, 1528, 1528, 1541, 1541, 3376, 3376, 3376, 3376, 3376, 3376, 3378, 3378, 3458, 3458, 3459, 3459, 3461, 3461, 3463, 3463], "q = (0, 1/2, 0)": [41, 41, 61, 61, 74, 74, 80, 80, 100, 100, 114, 114, 117, 117, 127, 127, 134, 134, 144, 144, 239, 239, 243, 243, 248, 248, 254, 254, 264, 264, 273, 273, 274, 274, 282, 282, 312, 312, 319, 319, 322, 322, 360, 360, 464, 464, 481, 481, 497, 497, 566, 566, 581, 581, 620, 620, 640, 640, 661, 661, 1502, 1502, 1512, 1512, 1521, 1521, 1544, 1544, 3375, 3375, 3376, 3376, 3376, 3376, 3378, 3378, 3457, 3457, 3459, 3459, 3462, 3462, 3463, 3463], "q = (1/2, 0, 0)": [56, 58, 60, 60, 80, 80, 82, 88, 92, 101, 108, 111, 114, 117, 119, 128, 135, 135, 140, 145, 234, 234, 234, 245, 251, 253, 253, 259, 261, 263, 264, 268, 269, 270, 274, 286, 288, 300, 318, 324, 324, 350, 355, 370, 465, 468, 475, 491, 495, 504, 550, 568, 569, 599, 611, 622, 626, 647, 651, 657, 1499, 1500, 1514, 1517, 1520, 1531, 1537, 1542, 3375, 3376, 3376, 3376, 3376, 3377, 3377, 3378, 3456, 3457, 3458, 3460, 3460, 3463, 3463, 3463], "q = (0, 0, 1/2)": [58, 58, 66, 66, 78, 78, 83, 83, 95, 95, 107, 107, 119, 119, 126, 126, 133, 133, 146, 146, 233, 233, 245, 245, 252, 252, 258, 258, 264, 264, 268, 268, 271, 271, 277, 277, 293, 293, 321, 321, 332, 332, 363, 363, 462, 462, 488, 488, 495, 495, 563, 563, 584, 584, 616, 616, 634, 634, 654, 654, 1507, 1507, 1515, 1515, 1520, 1520, 1541, 1541, 3376, 3376, 3376, 3376, 3376, 3376, 3378, 3378, 3457, 3457, 3459, 3459, 3461, 3461, 3463, 3463], "q = (1/2, 1/2, 1/2)": [70, 70, 73, 73, 80, 80, 84, 84, 97, 97, 104, 104, 113, 113, 116, 116, 138, 138, 146, 146, 236, 236, 246, 246, 250, 250, 256, 256, 258, 258, 266, 266, 267, 267, 272, 272, 293, 293, 318, 318, 345, 345, 357, 357, 475, 475, 481, 481, 491, 491, 562, 562, 592, 592, 618, 618, 626, 626, 646, 646, 1509, 1509, 1512, 1512, 1531, 1531, 1532, 1532, 3376, 3376, 3376, 3376, 3377, 3377, 3377, 3377, 3458, 3458, 3458, 3458, 3461, 3461, 3463, 3463]}, "dispersion_cm-1": {"(ζ, 0, 0)": {"ζ = 0": [0, 0, 0, 38, 78, 84, 86, 88, 90, 93, 96, 114, 120, 127, 132, 135, 140, 141, 146, 157, 234, 241, 242, 246, 247, 252, 258, 260, 260, 264, 265, 273, 276, 278, 280, 283, 284, 295, 296, 330, 332, 347, 349, 361, 439, 449, 486, 491, 494, 517, 555, 574, 577, 589, 611, 626, 632, 637, 641, 690, 1497, 1505, 1510, 1515, 1519, 1528, 1533, 1556, 3375, 3375, 3376, 3376, 3377, 3377, 3377, 3378, 3457, 3457, 3458, 3460, 3461, 3463, 3463, 3463], "ζ = 1/4*": [32, 41, 46, 47, 76, 80, 90, 91, 94, 96, 100, 112, 114, 125, 126, 131, 134, 141, 147, 148, 232, 238, 241, 246, 246, 251, 254, 257, 259, 265, 266, 271, 275, 275, 278, 281, 288, 296, 305, 325, 331, 350, 352, 366, 448, 457, 488, 488, 495, 512, 553, 571, 572, 594, 610, 626, 629, 636, 645, 679, 1497, 1503, 1511, 1517, 1519, 1530, 1533, 1551, 3375, 3375, 3376, 3376, 3376, 3377, 3377, 3378, 3457, 3457, 3458, 3460, 3461, 3463, 3463, 3463], "ζ = 1/2": [56, 58, 60, 60, 80, 80, 82, 88, 92, 101, 108, 111, 114, 117, 119, 128, 135, 135, 140, 145, 234, 234, 234, 245, 251, 253, 253, 259, 261, 263, 264, 268, 269, 270, 274, 286, 288, 300, 318, 324, 324, 350, 355, 370, 465, 468, 475, 491, 495, 504, 550, 568, 569, 599, 611, 622, 626, 647, 651, 657, 1499, 1500, 1514, 1517, 1520, 1531, 1537, 1542, 3375, 3376, 3376, 3376, 3376, 3377, 3377, 3378, 3456, 3457, 3458, 3460, 3460, 3463, 3463, 3463]}, "(0, ζ, 0)": {"ζ = 0": [0, 0, 0, 38, 78, 86, 88, 88, 90, 92, 96, 114, 120, 127, 132, 135, 140, 141, 145, 157, 230, 242, 244, 245, 250, 252, 256, 260, 260, 264, 265, 273, 276, 278, 280, 283, 284, 295, 296, 332, 332, 347, 351, 369, 439, 448, 486, 491, 497, 517, 552, 574, 577, 601, 606, 624, 632, 641, 646, 690, 1495, 1505, 1510, 1515, 1519, 1528, 1533, 1556, 3375, 3376, 3376, 3376, 3377, 3377, 3377, 3377, 3457, 3457, 3458, 3460, 3461, 3463, 3463, 3463], "ζ = 1/4*": [18, 39, 43, 47, 66, 80, 84, 93, 95, 98, 104, 107, 121, 123, 131, 134, 136, 139, 139, 154, 234, 241, 242, 245, 248, 251, 254, 256, 261, 265, 269, 274, 274, 279, 280, 283, 292, 298, 308, 328, 329, 338, 353, 367, 446, 459, 481, 492, 493, 509, 557, 571, 575, 598, 607, 630, 633, 640, 647, 681, 1497, 1507, 1508, 1516, 1517, 1526, 1536, 1552, 3375, 3375, 3376, 3376, 3376, 3377, 3377, 3377, 3457, 3457, 3458, 3460, 3461, 3463, 3463, 3463], "ζ = 1/2": [41, 41, 61, 61, 74, 74, 80, 80, 100, 100, 114, 114, 117, 117, 127, 127, 134, 134, 144, 144, 239, 239, 243, 243, 248, 248, 254, 254, 264, 264, 273, 273, 274, 274, 282, 282, 312, 312, 319, 319, 322, 322, 360, 360, 464, 464, 481, 481, 497, 497, 566, 566, 581, 581, 620, 620, 640, 640, 661, 661, 1502, 1502, 1512, 1512, 1521, 1521, 1544, 1544, 3375, 3375, 3376, 3376, 3376, 3376, 3378, 3378, 3457, 3457, 3459, 3459, 3462, 3462, 3463, 3463]}, "(0, 0, ζ)": {"ζ = 0": [0, 0, 0, 38, 78, 84, 86, 88, 90, 95, 96, 114, 120, 127, 132, 135, 140, 141, 145, 157, 234, 236, 242, 246, 249, 252, 258, 260, 260, 264, 265, 273, 276, 278, 280, 283, 284, 295, 296, 326, 332, 340, 347, 380, 439, 449, 486, 491, 494, 517, 555, 574, 577, 589, 611, 626, 632, 636, 641, 690, 1497, 1505, 1510, 1515, 1519, 1528, 1533, 1556, 3375, 3375, 3376, 3376, 3377, 3377, 3377, 3377, 3457, 3457, 3458, 3460, 3461, 3463, 3463, 3463], "ζ = 1/4*": [31, 40, 48, 52, 78, 79, 83, 88, 94, 95, 106, 115, 118, 122, 124, 132, 132, 142, 148, 150, 234, 238, 240, 245, 248, 251, 256, 259, 260, 265, 267, 274, 274, 276, 279, 281, 285, 289, 307, 328, 330, 343, 354, 370, 446, 459, 488, 490, 495, 505, 557, 573, 578, 589, 613, 620, 632, 632, 644, 679, 1502, 1506, 1509, 1516, 1523, 1528, 1529, 1552, 3375, 3375, 3376, 3376, 3376, 3377, 3377, 3377, 3457, 3458, 3458, 3460, 3460, 3462, 3463, 3463], "ζ = 1/2": [58, 58, 66, 66, 78, 78, 83, 83, 95, 95, 107, 107, 119, 119, 126, 126, 133, 133, 146, 146, 233, 233, 245, 245, 252, 252, 258, 258, 264, 264, 268, 268, 271, 271, 277, 277, 293, 293, 321, 321, 332, 332, 363, 363, 462, 462, 488, 488, 495, 495, 563, 563, 584, 584, 616, 616, 634, 634, 654, 654, 1507, 1507, 1515, 1515, 1520, 1520, 1541, 1541, 3376, 3376, 3376, 3376, 3376, 3376, 3378, 3378, 3457, 3457, 3459, 3459, 3461, 3461, 3463, 3463]}}, "density_of_states": {"bin_width_cm-1": 200, "percent_of_modes": [24, 29, 12, 7, 0, 0, 0, 10, 0, 0, 0, 0, 0, 0, 0, 0, 10, 10]}, "mean_frequency_cm-1": 1007, "mean_frequency_by_element_cm-1": {"Sr": 123, "N": 401, "H": 1531}, "debye_temperature_of_the_mean_frequency_K": 1931, "widest_gap_cm-1": 1819, "branch_groups": [{"branches": 20, "range_cm-1": [0, 157], "kinetic_energy_percent": {"Sr": 53, "N": 31, "H": 16}}, {"branches": 24, "range_cm-1": [223, 380], "kinetic_energy_percent": {"N": 64, "H": 30}}, {"branches": 6, "range_cm-1": [439, 517], "kinetic_energy_percent": {"H": 94}}, {"branches": 10, "range_cm-1": [550, 690], "kinetic_energy_percent": {"H": 96}}, {"branches": 8, "range_cm-1": [1495, 1556], "kinetic_energy_percent": {"H": 92}}, {"branches": 8, "range_cm-1": [3375, 3378], "kinetic_energy_percent": {"H": 96}}, {"branches": 8, "range_cm-1": [3456, 3463], "kinetic_energy_percent": {"H": 92}}], "zero_point_energy_meV_per_atom": 187.2, "vibrational_free_energy_meV_per_atom": {"50 K": 187, "100 K": 185, "200 K": 176, "298 K": 160, "600 K": 86, "1000 K": -56}, "vibrational_entropy_J_per_K_mol_atoms": {"50 K": 1.9, "100 K": 5.5, "200 K": 12.3, "298 K": 17.6, "600 K": 29.1, "1000 K": 38.7}, "isochoric_heat_capacity_J_per_K_mol_atoms": {"50 K": 3.4, "100 K": 7.3, "200 K": 12.2, "298 K": 14.7, "600 K": 17.8, "1000 K": 19.9}, "isochoric_specific_heat_at_298_K_J_per_g_K": 0.859, "mean_on_site_force_constant_N_per_m": {"Sr": 109, "N": 499, "H": 245}, "rms_displacement_along_one_axis_at_298_K_Å": null, "rms_displacement_along_one_axis_at_0_K_Å": null, "rms_displacement_by_axis_at_298_K_Å": null}, "measured": ["Measured on Sr(NH2)2 (I41/amd): highest zone-centre phonon 3269 cm⁻¹ (IR spectroscopy)."], "structure": {"cell": {"a": 6.734, "b": 7.682, "c": 6.644, "beta": 109.59}, "sites": [["Sr", "4e", 0.2498, 0.1218, 0.0013], ["N", "4e", 0.0077, 0.646, 0.2798], ["N", "4e", 0.4738, 0.1137, 0.7482], ["H", "4e", 0.0417, 0.5998, 0.1508], ["H", "4e", 0.1232, 0.737, 0.342], ["H", "4e", 0.3971, 0.6771, 0.7642], ["H", "4e", 0.4324, 0.0309, 0.6201]], "relaxed_in": "r²SCAN", "starting_structure": "a calculated one from the Materials Project"}, "ground_state": {"method": "r²SCAN", "program": "dft", "energy_above_hull_meV_per_atom": 0, "magnetic_order": "none"}, "notes_on_the_results": {"notes": ["The mode of 38 cm⁻¹ at Γ is within the calculation's noise of zero, and so might be imaginary.", "The optical frequencies at Γ are without the shift of the longitudinal modes, which takes none above the highest.", "The zone's boundary is listed only where a wave doubles the cell. The softest mode there has 85% of its kinetic energy on Sr and 12% on N.", "A mode at Γ or on the zone's boundary is too soft, beside the calculation's noise, to be sure of its frequency or that it's real, so the displacements are unsettled and may be far off, and the sums at 50 to 200 K are less sure than the rest."]}, "run_times": {"this_property": ["r²SCAN single point, 190 runs: from 6 s (28 atoms, 4×4×4 k-mesh) to 26 s (56 atoms, 32 k-points) on 16 vCPUs (AMD EPYC), summing to 47 min.", "r²SCAN DFPT permittivity and Born charges with their ground state (28 atoms, 48 k-points, further k-points of its own for the field's response): 23 s on 16 vCPUs (AMD EPYC).", "phonopy, phonon spectrum and thermal properties from given force constants (28 atoms): 9 s on 4 vCPUs (AMD EPYC).", "phonopy, phonon density of states from given force constants (28 atoms): 5 s on 4 vCPUs (AMD EPYC).", "phonopy, phonon dispersion from given force constants (28 atoms): 2 s on 4 vCPUs (AMD EPYC).", "Together these used 13 vCPU-hours."]}}